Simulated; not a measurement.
{"formula": "ZnIn2Ga6", "space_group": "P2/m", "property": "optical response and colour of a metal", "method": {"name": "r²SCAN", "program": "dft", "known_error": "In our tests on 21 metals, its reflectance near 633 nm missed the measured one by 4 percentage points in the median, but by 19 to 28 in copper, TiN and AuAl₂, and in an earlier test by 38 in VN."}, "notes": ["The spectrum is that of independent particles, without local fields or spin–orbit coupling. The free electrons' damping isn't calculated, but taken as 0.1 eV. The transitions between bands are smeared by 0.1 eV, and their lifetimes, which would smooth peaks and dips, are left out.", "A reflectance is a flat surface's at normal incidence, and the colour is that of its mirror reflection in daylight. They and ε are means over polarisations. The film is free-standing and has that mean ε, and the sunlight is AM1.5G. The sphere is far smaller than the wavelength, and a value for a range is a mean over photon energy.", "The lowest plasmon is taken as the first energy at which ε₁ rises through zero with an ε₂ under 2, or under 5 if that zero is sharp. The strongest peak of energy loss can lie far higher. Over 8 eV ε₁ often grazes zero, so the plasmon can be many eV wide, and another zero could have counted. Its energy hasn't been tested against measurement."], "structure": {"cell": {"a": 7.892, "b": 2.906, "c": 8.551, "beta": 115.68}, "sites": [["Zn", "1a", 0, 0, 0], ["In", "2n", 0.4046, 0.5, 0.6506], ["Ga", "2m", 0.0746, 0, 0.675], ["Ga", "2n", 0.2045, 0.5, 0.2786], ["Ga", "2n", 0.3113, 0.5, 0.981]], "relaxed_in": "r²SCAN", "starting_structure": "a calculated one from the Alexandria database"}, "values": {"unscreened_plasma_energy_of_free_electrons_eV": 8.21, "least_unscreened_plasma_energy_over_polarisations_eV": 7.79, "polarisation_of_plasmon_and_onset": "none, as they are those of the mean ε", "lowest_plasmon_eV": 12.93, "interband_onset_eV": null, "reflectance_percent": {"450 nm": 86, "550 nm": 85, "633 nm": 85, "650 nm": 85}, "permittivity_at_633_nm": {"ε1": -41, "ε2": 28}, "interband_ε2": {"0.5 eV": 205, "0.75 eV": 120, "1 eV": 74, "1.25 eV": 55, "1.5 eV": 45, "2 eV": 26, "3 eV": 8.8, "5 eV": 1.6}, "plasmonic_quality_−ε1/ε2_at_633_nm": 1.5, "colour_CIELAB": {"L*": 94, "a*": 0, "b*": -1, "C*": 1}, "sunlight_absorbed_by_an_opaque_piece_percent": 13, "daylight_through_a_10_nm_film_percent": 10, "width_of_hyperbolic_range_eV": 0.0, "absorption_of_a_small_sphere_in_water_um2_per_um3": {"400 to 700 nm": 4.3, "700 to 1350 nm": 1.2}, "mean_interband_ε2_from_800_to_2500_nm": 90}, "ground_state": {"method": "r²SCAN", "program": "dft", "energy_above_hull_meV_per_atom": 92, "magnetic_order": "none"}, "notes_on_the_results": {"notes": ["The free electrons' plasma energy is 8.21 eV (8.6 at 24° from c, 8.3 along b and 7.8 at 49° from a). With the transitions between bands, the lowest plasmon lies at 12.93 eV, where the mean ε₁ rises through zero and ε₂, with the free electrons' part, is 0.15.", "The mean ε₂ of the transitions between bands is already over 1 at 0.3 eV, the lowest energy that is looked at, so no onset is given. A clear window, in which it stays under 1 just above the plasmon, is looked for only where the plasmon lies under 5 eV.", "At 633 nm, depending on the polarisation, the reflectance runs from 83 to 87%, a contrast of 3 points by the unrounded values.", "The absorption of a small sphere of it in water has no strong, clear peak between 0.5 and 5 eV, but rises to 41 μm² per μm³ by 5 eV. The sphere's plasmon needs ε₁ near −3.5 and a small ε₂.", "The remaining notes are on the crystal's structure and ground state.", "The crystal's relaxation began in space group P-1 with 9 atoms in the primitive cell, and ended within 0.03 Å of the higher symmetry of space group P2/m."]}, "run_times": {"this_property": ["r²SCAN single point with independent-particle optics (9 atoms, 360 k-points, 180-point k-mesh for the optics, 114 bands, k·p interpolation between the k-points): 77 s on 16 vCPUs (AMD EPYC)."]}}